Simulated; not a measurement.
{"formula": "C5H3AgN6", "space_group": "P2_1/c", "property": "orbital make-up of the electronic states", "method": {"name": "r²SCAN+rVV10, with Löwdin's projections of the states", "program": "our DFT code", "known_error": "In our tests on 61 crystals, our DFT code and VASP agreed within 0.05 eV on a centre and 1 point on a share nine times in ten, but another choice of orbitals often changes a share by 10 to 60% of itself, and typically moves a centre by 0.1 eV, or by 0.3 for an early metal's d and 0.7 for a metal's p."}, "notes": ["Our DFT code projects the states on free atoms' orbitals, made orthogonal by Löwdin's method, and our own script averages over energy, so counts and shares are approximate.", "A shell's centre is the mean energy of the middle 80% of its filled states, over all its element's atoms, and its marks are the means around their 10% and 90% points. Its count includes its share of the bonds, so a formally empty shell has one too.", "Energies are from the valence-band top, and states are counted down to −12 eV. A shell may have gaps between its marks, so its centre is a mean and needn't be a level. Weight in a distant band can pull a mark far out, and the centre too.", "The shares of the highest filled and the lowest empty state are means over any states that are degenerate with them. Those within 0.3 eV can differ, since a flatter band nearby can outweigh that state.", "The rest of the states lies in shells that aren't named, such as most elements' outer s, or in no orbital, as between the atoms. Most metals' empty p shells aren't projected on, so their neighbours' counts and shares take in part of that weight.", "The remaining notes are on the crystal's structure and ground state.", "The gap in r²SCAN+rVV10 is typically 20 to 30% too narrow, by our tests."], "caution": "Some of these results are doubtful; see the notes after them.", "values": {"filled_shells": {"Ag 4d": {"electrons_per_atom": 9.8, "centre_eV": -2.21, "lower_mark_eV": -4.2, "upper_mark_eV": -0.8}, "C 2p": {"electrons_per_atom": 2.4, "centre_eV": -6.24, "lower_mark_eV": -9.9, "upper_mark_eV": -2.2}, "N 2p": {"electrons_per_atom": 3.3, "centre_eV": -4.95, "lower_mark_eV": -10.1, "upper_mark_eV": -1.8}, "H 1s": {"electrons_per_atom": 0.6, "centre_eV": -6.92, "lower_mark_eV": -9.3, "upper_mark_eV": -4.4}}, "shares_within_0.3_eV_of_the_valence_band_top_percent": {"Ag 4d": 50, "N 2p": 32, "C 2p": 6, "H 1s": 1, "the rest": 11}, "shares_within_0.3_eV_of_the_conduction_band_bottom_percent": {"N 2p": 59, "C 2p": 32, "Ag 4d": 4, "the rest": 5}, "shares_of_the_highest_filled_state_percent": {"Ag 4d": 45, "N 2p": 34, "C 2p": 7, "H 1s": 2, "the rest": 11}, "shares_of_the_lowest_empty_state_percent": {"N 2p": 61, "C 2p": 33, "Ag 4d": 2, "the rest": 5}}, "structure": {"cell": {"a": 3.396, "b": 12.534, "c": 14.374, "beta": 90.5}, "sites": [["Ag", "4e", 0.2311, 0.2, 0.2829], ["C", "4e", 0.0883, 0.671, 0.534], ["C", "4e", 0.085, 0.6494, 0.4392], ["C", "4e", 0.1269, 0.1595, 0.4957], ["C", "4e", 0.1374, 0.1821, 0.5907], ["C", "4e", 0.2753, 0.1028, 0.6569], ["N", "4e", 0.0276, 0.2222, 0.1234], ["N", "4e", 0.016, 0.2327, 0.4338], ["N", "4e", 0.3544, 0.1237, 0.7466], ["N", "4e", 0.3507, 0.0012, 0.6362], ["N", "4e", 0.4795, 0.0324, 0.783], ["N", "4e", 0.4754, 0.5406, 0.2163], ["H", "4e", 0.1792, 0.6119, 0.5851], ["H", "4e", 0.1783, 0.5726, 0.4119], ["H", "4e", 0.2163, 0.0822, 0.4697]], "relaxed_in": "r²SCAN+rVV10", "starting_structure": "a measured one from the Crystallography Open Database"}, "ground_state": {"method": "r²SCAN+rVV10", "program": "our DFT code", "energy_above_hull_meV_per_atom": 315, "magnetic_order": "none"}, "notes_on_the_results": {"notes": ["What a shell has below the lowest energy that is counted, as in the 2s bands of N, O and F, is left out, so its count can be short. That limit may run through a band here, so the marks and centres of N 2p may depend on it."]}, "run_times": {"this_property": ["Our DFT code, r²SCAN+rVV10 single point with density of states (60 atoms, 72 k-points, 320-point k-mesh for the density of states): 3.6 min on 16 vCPUs (Intel Xeon)."]}}